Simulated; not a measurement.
{"formula": "Cs3NaTi2Cl9", "space_group": "C2/m", "property": "orbital make-up of the electronic states", "method": {"name": "r²SCAN+U+rVV10 (U = 1.4 eV on Ti), with Löwdin's projections of the states", "program": "our DFT code", "known_error": "In our tests on eleven compounds of Cr to Ni, VASP's U, which acts on other orbitals than our DFT code's, gave the d states 1 to 9 points more of the valence edge, in one made the lowest empty state another band's, and moved the d states' centre up by up to 0.4 eV and the anion's p down by up to 0.6 in the five where those were compared, while another choice of orbitals often changes a share by 10 to 60% of itself."}, "notes": ["Our DFT code projects the states on free atoms' orbitals, made orthogonal by Löwdin's method, and our own script averages over energy, so counts and shares are approximate.", "A shell's centre is the mean energy of the middle 80% of its filled states, over all its element's atoms, and its marks are the means around their 10% and 90% points. Its count includes its share of the bonds, so a formally empty shell has one too.", "Energies are from the Fermi level, and states are counted down to −17 eV. A shell may have gaps between its marks, so its centre is a mean and needn't be a level. Weight in a distant band can pull a mark far out, and the centre too.", "The U lowers the filled states of the shell that it acts on and raises the empty ones, so these figures depend on its size.", "Densities of states are of both spins, and are converged to about 5%, except beside narrow peaks and in dips. Those at the Fermi level are averaged over about 0.1 eV, so beside a steep edge they take in its tail.", "The empty d shell of Cs isn't projected on, though those of Ca, Sr and Ba are. So the other atoms' figures take in part of that weight, and can read up to about a fifth higher than they would beside one of those three.", "The rest of the states lies in shells that aren't named, such as most elements' outer s, or in no orbital, as between the atoms. Most metals' empty p shells aren't projected on, so their neighbours' counts and shares take in part of that weight.", "These states are calculated without spin–orbit coupling, which would split Cs 5p.", "The remaining notes are on the crystal's structure and ground state.", "r²SCAN+U+rVV10 can choose the wrong magnetic order, or give one to a crystal that really has none.", "With a U, an order of the d orbitals can distort a crystal far more than it really does."], "caution": "The crystal's structure or ground state is in some doubt; see the notes after the results.", "values": {"filled_shells": {"Cs 5p": {"electrons_per_atom": 6.0, "centre_eV": -8.54, "lower_mark_eV": -8.7, "upper_mark_eV": -8.1}, "Ti 3d": {"electrons_per_atom": 2.5, "centre_eV": -2.68, "lower_mark_eV": null, "upper_mark_eV": -0.2}, "Cl 3p": {"electrons_per_atom": 5.6, "centre_eV": -4.1, "lower_mark_eV": -5.5, "upper_mark_eV": -3.1}}, "states_at_the_fermi_level_per_eV_per_atom": 0.19, "mean_states_per_eV_per_atom_in_ranges_from_the_fermi_level": {"−1.5 to 0 eV": 0.13, "−0.3 to 0 eV": 0.18, "0 to 0.3 eV": 0.22, "0 to 1.5 eV": 0.13}, "shares_at_the_fermi_level_percent": {"Ti 3d": 84, "Cl 3p": 14, "the rest": 2}, "states_at_the_fermi_level_per_eV_per_atom_of_its_element": {"Ti 3d": 1.18, "Cl 3p": 0.043}}, "structure": {"cell": {"a": 12.587, "b": 7.258, "c": 8.916, "beta": 90.52}, "sites": [["Cs", "2a", 0, 0, 0], ["Cs", "4i", 0.3343, 0, 0.6575], ["Na", "2c", 0, 0, 0.5], ["Ti", "4i", 0.3317, 0, 0.164], ["Cl", "2b", 0, 0.5, 0], ["Cl", "4e", 0.25, 0.25, 0], ["Cl", "4i", 0.1722, 0, 0.3191], ["Cl", "8j", 0.0873, 0.2603, 0.6808]], "relaxed_in": "r²SCAN+U+rVV10 (U = 1.4 eV on Ti)", "starting_structure": "a calculated one from the Alexandria database"}, "ground_state": {"method": "r²SCAN+U+rVV10", "program": "our DFT code", "energy_above_hull_meV_per_atom": 19, "magnetic_order": "antiferromagnetic", "kind_of_order_is_decided_in_this_method": false}, "notes_on_the_results": {"notes": ["Part of Ti 3d lies far down, among the s bands, which pull its lower mark down to −7.3 eV, so that isn't given as a value.", "Within 1.5 eV of the Fermi level the density of states, per eV and atom and averaged over about 0.1 eV, is highest (0.36) at −0.85 eV. It stays above half of that from −1.13 to −0.73 eV. Unaveraged, it is under 0.002, as in a gap or a very light band, from about −2.77 to −1.12 eV.", "The remaining notes are on the crystal's structure and ground state.", "The crystal's relaxation began in space group P-3m1 with 15 atoms in the primitive cell, and didn't keep that symmetry.", "The magnetic order is undecided, since the lowest states are too close to rank with confidence.", "The electrons with a U may settle in several states, and this is the lowest that a search found in this cell.", "The ground state's Fermi level lies about 0.4 eV above a gap of about 0.4 eV, with 2 electrons between them for every 30 atoms, and about 0.2 eV below a gap of about 0.9 eV, with 2 holes between them for every 30 atoms.", "The crystal comes out as a metal with its U, which suits insulators: a U favours moments, and an order of charges or orbitals that would open a gap can be missed."]}, "run_times": {"this_property": ["Our DFT code, r²SCAN+U+rVV10 single point with density of states (30 atoms, 6×6×6 k-mesh, 11×11×11 k-mesh for the density of states, spin-polarised): 14 min on 16 vCPUs (Intel Xeon)."]}}